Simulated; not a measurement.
{"formula": "La8GeSb3Te4", "space_group": "R-3m", "property": "electric field gradients and quadrupole couplings", "method": {"name": "r²SCAN+rVV10", "program": "dft", "known_error": "In our tests on 74 crystals, 83 quadrupole couplings of various elements lay typically 10% from the measured ones, and within 25% four times in five, though small ones can be far off."}, "notes": ["The gradients are for atoms at rest. Vzz is the tensor's principal value of largest size. A coupling is the size of eQVzz/h, for the isotope's tabulated quadrupole moment Q (Stone, IAEA, INDC(NDS)-0833, 2021). A site's number counts its element's sites in the structure's order.", "Spin–orbit coupling is left out, which can move the gradients at and beside Sb and Te. In our tests it moved some heavy elements' by next to nothing, and Bi's in Bi₂Se₃ by over half."], "caution": "Some of these results are doubtful; see the notes after them.", "structure": {"cell": {"a": 9.145, "c": 22.468}, "sites": [["La", "6c", 0, 0, 0.2528], ["La", "18h", 0.1613, 0.8387, 0.0782], ["Ge", "3a", 0, 0, 0], ["Sb", "9e", 0.5, 0, 0], ["Te", "3b", 0, 0, 0.5], ["Te", "9d", 0.5, 0, 0.5]], "relaxed_in": "r²SCAN+rVV10", "starting_structure": "a calculated one from the Alexandria database"}, "values": {"sites": {"La1": {"Vzz_1e21_V_per_m2": 0.3, "asymmetry": 0.0, "isotope": "139La", "quadrupole_coupling_size_MHz": 1.48, "highest_NQR_line_MHz": 0.317}, "La2": {"Vzz_1e21_V_per_m2": -0.95, "asymmetry": 0.34, "isotope": "139La", "quadrupole_coupling_size_MHz": 4.72, "highest_NQR_line_MHz": 1.0}, "Ge": {"Vzz_1e21_V_per_m2": 0.83, "asymmetry": 0.0, "isotope": "73Ge", "quadrupole_coupling_size_MHz": 3.95, "highest_NQR_line_MHz": 0.658}, "Sb": {"Vzz_1e21_V_per_m2": 1.78, "asymmetry": 0.49, "Vzz_axis": "at 46° to its shortest bond (to La)", "isotope": "121Sb", "quadrupole_coupling_size_MHz": 23.4, "highest_NQR_line_MHz": 6.73}, "Te1": {"Vzz_1e21_V_per_m2": -1.77, "asymmetry": 0.0}, "Te2": {"Vzz_1e21_V_per_m2": 1.55, "asymmetry": 0.91}}}, "ground_state": {"method": "r²SCAN+rVV10", "program": "dft", "energy_above_hull_meV_per_atom": 5, "magnetic_order": "none"}, "notes_on_the_results": {"notes": ["At Sb, a coarser mesh of k-points changes the gradient by 7%.", "By Löwdin's projections, Sb's p orbital along the axis of Vzz holds 1.30 electrons, and the two across it 1.29 each on average. These counts move charge from anions to cations, so they compare only between sites with like neighbours, and to about 0.03 electron. In our tests an imbalance of under 0.2 electron followed the gradient poorly.", "At La1, La2, Ge, Te1 and Te2, a coarser mesh of k-points may change the gradient by up to a quarter, or by 0.04 × 10²¹ V/m² where it is small.", "Where the asymmetry is near 1, Vzz's sign and axis say little."]}, "run_times": {"this_property": ["r²SCAN+rVV10 single point with electric field gradients, 2 runs (16 atoms): 21 s (6×6×6 k-mesh) and 25 s (7×7×7 k-mesh) on 16 vCPUs (AMD EPYC).", "r²SCAN+rVV10 single point (16 atoms, 432 k-points): 42 s on 16 vCPUs (AMD EPYC).", "Together these used 23 vCPU-minutes."]}}